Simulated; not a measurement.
{"formula": "AgInBr4", "space_group": "P-42c", "property": "band gap under pressure", "method": {"name": "r²SCAN+rVV10, from cells of slightly less and more volume with the shape and atoms relaxed, at 0 K", "program": "dft", "known_error": "In our tests of r²SCAN on nine mostly stiff crystals without moments, the gap's dE/d ln V was on average 1.0 eV from the measured one and its dE/dP 7 meV per GPa, though a soft crystal's error per GPa can be many times that."}, "notes": ["The remaining notes are on the crystal's structure and ground state.", "r²SCAN+rVV10 puts Cu's and Ag's filled d levels too high, so such a compound's gap is typically 1 to 2 eV too narrow, and can close."], "values": {"gap_slope_with_pressure_meV_per_GPa": -139, "gap_slope_with_log_volume_eV": 1.71, "least_direct_gap_slope_with_log_volume_eV": 1.71, "hydrostatic_bulk_modulus_GPa": 12.3}, "structure": {"cell": {"a": 5.808, "c": 11.74}, "sites": [["Ag", "2e", 0, 0, 0], ["In", "2b", 0.5, 0, 0.25], ["Br", "8n", 0.2717, 0.263, 0.6289]], "relaxed_in": "r²SCAN+rVV10", "starting_structure": "a calculated one, made by putting other elements into a structure from the Materials Project or the Crystallography Open Database and relaxing it with the learned potential PET-OMat"}, "ground_state": {"method": "r²SCAN+rVV10", "program": "dft", "energy_above_hull_meV_per_atom": 61, "band_gap_eV": 2.46, "magnetic_order": "none"}, "notes_on_the_results": {"notes": ["With 2% less and more volume (steps of 0.02 in ln V), and the shape and atoms relaxed, the pressure changes by +0.26 and −0.23 GPa, which is a bulk modulus of 12.3 GPa. Each 1% of volume changes a by 0.47% and c by 0.06%.", "The r²SCAN+rVV10 gap changes by −35 meV when squeezed and by +34 meV when stretched, so dE/d ln V is 1.71 eV and dE/dP is −139.4 meV per GPa.", "The gap stays direct, so the least direct gap has nearly the same slope."]}, "run_times": {"this_property": ["r²SCAN+rVV10 relaxation in a fixed cell, 7 runs (12 atoms, 100 k-points): from 5 s (1 step) to 25 s (3 steps) on 16 vCPUs, summing to 1.7 min.", "r²SCAN+rVV10 single point with band energies, 3 runs (12 atoms, 32 k-points, bands at 46 k-points): 8 to 31 s each on 16 vCPUs, summing to 53 s.", "Together these used 41 vCPU-minutes."]}}